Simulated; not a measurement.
{"formula": "HfTiCo2Sb2", "space_group": "Pm", "property": "band gap under pressure", "method": {"name": "r²SCAN, from cells of slightly less and more volume with the shape and atoms relaxed, at 0 K", "program": "dft", "known_error": "In our tests of r²SCAN on nine mostly stiff crystals without moments, the gap's dE/d ln V was on average 1.0 eV from the measured one and its dE/dP 7 meV per GPa, though a soft crystal's error per GPa can be many times that."}, "notes": ["The slopes leave out spin–orbit coupling, which can change them.", "The remaining notes are on the crystal's structure and ground state.", "r²SCAN puts the magnetic metals Cr, Fe and Co too low in energy beside many of their compounds, so one that has been made can seem unstable, most of all where that element is among its competing phases.", "The gap in r²SCAN is typically 20 to 30% too narrow, by our tests."], "caution": "Some of these results are doubtful; see the notes after them.", "structure": {"cell": {"a": 8.407, "b": 4.205, "c": 12.608, "beta": 109.46}, "sites": [["Hf", "1a", 0, 0, 0], ["Hf", "1a", 0.2498, 0, 0.4984], ["Hf", "1a", 0.502, 0, 0.0013], ["Hf", "1b", 0.1242, 0.5, 0.7482], ["Ti", "1a", 0.7509, 0, 0.5003], ["Ti", "1b", 0.376, 0.5, 0.2514], ["Ti", "1b", 0.6269, 0.5, 0.7504], ["Ti", "1b", 0.8761, 0.5, 0.2501], ["Co", "1a", 0.0563, 0, 0.6211], ["Co", "1a", 0.3161, 0, 0.1292], ["Co", "1a", 0.5669, 0, 0.625], ["Co", "1a", 0.8148, 0, 0.1298], ["Co", "1b", 0.1873, 0.5, 0.3711], ["Co", "1b", 0.4418, 0.5, 0.873], ["Co", "1b", 0.687, 0.5, 0.3752], ["Co", "1b", 0.9326, 0.5, 0.8732], ["Sb", "1a", 0.1258, 0, 0.2498], ["Sb", "1a", 0.3797, 0, 0.7485], ["Sb", "1a", 0.6273, 0, 0.254], ["Sb", "1a", 0.8704, 0, 0.7476], ["Sb", "1b", 0.2521, 0.5, 0.0025], ["Sb", "1b", 0.505, 0.5, 0.5001], ["Sb", "1b", 0.7515, 0.5, 0.0019], ["Sb", "1b", 0.9942, 0.5, 0.4957]], "relaxed_in": "r²SCAN", "starting_structure": "a calculated one from the Open Quantum Materials Database"}, "values": {"gap_slope_with_pressure_meV_per_GPa": 4.9, "gap_slope_with_log_volume_eV": -0.75, "least_direct_gap_slope_with_log_volume_eV": -1.36, "hydrostatic_bulk_modulus_GPa": 153}, "ground_state": {"method": "r²SCAN", "program": "dft", "energy_above_hull_meV_per_atom": 9, "band_gap_eV": 1.23, "band_gap_with_spin_orbit_eV": 1.22, "magnetic_order": "none"}, "notes_on_the_results": {"notes": ["With 2% less and more volume (steps of 0.02 in ln V), and the shape and atoms relaxed, the pressure changes by +3.19 and −2.92 GPa, which is a bulk modulus of 153 GPa. Each 1% of volume changes a by 0.33%, b by 0.33% and c by 0.34%, and the angles too.", "The r²SCAN gap changes by +15 meV when squeezed and by −15 meV when stretched, so dE/d ln V is −0.75 eV and dE/dP is 4.9 meV per GPa.", "The least direct gap changes by +27 meV when squeezed and by −27 meV when stretched, so its dE/d ln V is −1.36 eV and its dE/dP is 8.9 meV per GPa.", "A slope of under 1 eV in the volume is within the method's error, so even its sign is unsure."]}, "run_times": {"this_property": ["r²SCAN relaxation in a fixed cell, 7 runs (24 atoms, 120 k-points): from 1.7 min (1 step) to 2.9 min (4 steps) on 16 vCPUs (Intel Xeon), summing to 15 min.", "r²SCAN single point with band energies, 3 runs (24 atoms, 24 k-points, bands at 30 k-points): 21 to 29 s each on 16 vCPUs (Intel Xeon), summing to 77 s.", "Together these used 4.3 vCPU-hours."]}}